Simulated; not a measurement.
{"formula": "Ti2CoSi2", "space_group": "P4/mbm", "property": "magnetic moments under pressure", "method": {"name": "r²SCAN, from cells of slightly less and more volume with the shape and atoms relaxed, at 0 K", "program": "dft", "known_error": "In our tests of r²SCAN on three strongly magnetic metals, the net moment's fall with pressure was within 12% of the measured one in two of them, but three times too small in YFe₂, and in 29 crystals whose d ln m/d ln V was 1 or more, another meta-GGA found no magnetic order in half, and typically differed by a factor of two in the rest."}, "notes": ["The remaining notes are on the crystal's structure and ground state.", "r²SCAN puts the magnetic metals Cr, Fe and Co too low in energy beside many of their compounds, so one that has been made can seem unstable, most of all where that element is among its competing phases."], "caution": "The crystal's structure or ground state is in some doubt; see the notes after the results.", "structure": {"cell": {"a": 5.897, "c": 3.909}, "sites": [["Ti", "4g", 0.1646, 0.6646, 0], ["Co", "2b", 0, 0, 0.5], ["Si", "4h", 0.3573, 0.8573, 0.5]], "relaxed_in": "r²SCAN", "starting_structure": "a calculated one from the Alexandria database"}, "values": {"log_moment_slope_with_log_volume": 11.0, "hydrostatic_bulk_modulus_GPa": 177}, "ground_state": {"method": "r²SCAN", "program": "dft", "energy_above_hull_meV_per_atom": 52, "magnetic_order": "antiferromagnetic", "kind_of_order_is_decided_in_this_method": false}, "notes_on_the_results": {"notes": ["With 2% less and more volume (steps of 0.02 in ln V), and the shape and atoms relaxed, in the same magnetic order, the pressure changes by +3.69 and −3.38 GPa, which is a bulk modulus of 177 GPa. Each 1% of volume changes a by 0.32% and c by 0.36%.", "The integral of the spin density's size, which is 0.10 μB per atom, changes by −22.61% when squeezed and by +21.34% when stretched, so d ln m/d ln V is 10.99.", "The remaining notes are on the crystal's structure and ground state.", "Another structure of this formula, one built by analogy with a form of Zr₂CoSi₂, in space group C2/m, lies 29 meV per atom below the crystal.", "The magnetic order is undecided, since the lowest states are too close to rank with confidence. Only some starts reach its moments, and DFT often gives such a metal moments that the real one lacks, so this one's may not be real."]}, "run_times": {"this_property": ["r²SCAN relaxation in a fixed cell, 7 runs (20 atoms, 360 k-points, spin-polarised): from 54 s (2 steps) to 84 s (4 steps) on 16 vCPUs (Intel Xeon), summing to 7.9 min."]}}